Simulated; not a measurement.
{"formula": "HfTaB2", "space_group": "Amm2", "property": "optical response and colour of a metal", "method": {"name": "r²SCAN", "program": "dft", "known_error": "In our tests on 21 metals, its reflectance near 633 nm missed the measured one by 4 percentage points in the median, but by 19 to 28 in copper, TiN and AuAl₂, and in an earlier test by 38 in VN."}, "notes": ["The spectrum is that of independent particles, without local fields or spin–orbit coupling. The free electrons' damping isn't calculated, but taken as 0.1 eV. The transitions between bands are smeared by 0.1 eV, and their lifetimes, which would smooth peaks and dips, are left out.", "A reflectance is a flat surface's at normal incidence, and the colour is that of its mirror reflection in daylight. They and ε are means over polarisations. The film is free-standing and has that mean ε, and the sunlight is AM1.5G. The sphere is far smaller than the wavelength, and a value for a range is a mean over photon energy.", "The lowest plasmon is taken as the first energy at which ε₁ rises through zero with an ε₂ under 2, or under 5 if that zero is sharp. The strongest peak of energy loss can lie far higher. Over 8 eV ε₁ often grazes zero, so the plasmon can be many eV wide, and another zero could have counted. Its energy hasn't been tested against measurement."], "values": {"unscreened_plasma_energy_of_free_electrons_eV": 5.09, "least_unscreened_plasma_energy_over_polarisations_eV": 3.65, "polarisation_of_plasmon_and_onset": "along a", "lowest_plasmon_eV": 21.89, "interband_onset_eV": null, "reflectance_percent": {"450 nm": 42, "550 nm": 49, "633 nm": 50, "650 nm": 50}, "permittivity_at_633_nm": {"ε1": 7.1, "ε2": 18}, "interband_ε2": {"0.5 eV": 11, "0.75 eV": 12, "1 eV": 12, "1.25 eV": 13, "1.5 eV": 15, "2 eV": 17, "3 eV": 13, "5 eV": 12}, "colour_CIELAB": {"L*": 75, "a*": 0, "b*": 7, "C*": 7}, "sunlight_absorbed_by_an_opaque_piece_percent": 48, "daylight_through_a_10_nm_film_percent": 26, "width_of_hyperbolic_range_eV": 0.19, "absorption_of_a_small_sphere_in_water_um2_per_um3": {"400 to 700 nm": 14, "700 to 1350 nm": 5.1}, "mean_interband_ε2_from_800_to_2500_nm": 13}, "structure": {"cell": {"a": 3.159, "b": 3.374, "c": 9.007}, "sites": [["Hf", "2a", 0, 0, 0], ["Ta", "2b", 0.5, 0, 0.2884], ["B", "2a", 0, 0, 0.7068], ["B", "2b", 0.5, 0, 0.5961]], "relaxed_in": "r²SCAN", "starting_structure": "a calculated one from the Materials Project"}, "ground_state": {"method": "r²SCAN", "program": "dft", "energy_above_hull_meV_per_atom": 10, "magnetic_order": "none"}, "notes_on_the_results": {"notes": ["The free electrons' plasma energy is 5.09 eV (7.0 along a, 4.0 along b and 3.7 along c). The plasmon is given for light polarised along a, where the crystal conducts best. That polarisation's ε₁ first rises through zero at 2.42 eV, but with an ε₂ of 9.3 that is too damped to count as a plasmon. The lowest zero that is sharp, or has little loss, is the plasmon at 21.89 eV.", "Up to 8 eV, the mean ε₂ of the transitions between bands has a local peak of 18 at 1.8 eV. For light polarised along a, the ε₂ of the transitions between bands is already over 1 at 0.3 eV, the lowest energy that is looked at, so no onset is given. A clear window, in which it stays under 1 just above the plasmon, is looked for only where the plasmon lies under 5 eV.", "At 633 nm, by axis, ε is −2.9 + 13i along a, 14 + 20i along b and 10 + 21i along c. Depending on the polarisation, it reflects 52% along a, 48% along b and 49% along c, a contrast of 3 points by the unrounded values.", "The absorption of a small sphere of it in water has no strong, clear peak between 0.5 and 5 eV, but rises to 34 μm² per μm³ by 5 eV. The sphere's plasmon needs ε₁ near −3.5 and a small ε₂.", "From 1.08 eV to 1.27 eV the crystal is hyperbolic: ε₁ is negative for one polarisation and positive for another, and in both larger in size than ε₂. The loss matters least at 1.21 eV, where ε is −18 + 16i along a, 13 + 13i along b and 16 + 14i along c. Its lower end is set by the positive ε₁, and just beyond it ε is 13 + 13i along c. Its upper end is set by the negative ε₁, and just beyond it ε is −15 + 15i along a."]}, "run_times": {"this_property": ["r²SCAN single point with independent-particle optics (4 atoms, 1,200 k-points, 600-point k-mesh for the optics, 50 bands, k·p interpolation between the k-points): 38 s on 4 vCPUs (AMD EPYC)."]}}